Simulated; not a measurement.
{"formula": "Th3Si2", "space_group": "P4/mbm", "property": "relaxed structure and ground state", "method": {"name": "OFR2", "program": "VASP 6.6.1", "in_general": "The crystal is relaxed with density functional theory in VASP, a plane-wave PAW code, using OFR2, a meta-GGA functional that takes the density's Laplacian in place of the orbitals' kinetic energy, with spin. DFT starts from a learned potential's guess (PET-MAD or PET-OMat) where that lies near the starting structure, and from the starting structure too where the guess goes far. A few collinear magnetic orders are tried wherever a moment survives, and the relaxation keeps the starting symmetry unless such an order lowers it. All this is at 0 K, for perfectly ordered crystals, without zero-point energy, spin–orbit coupling, a Hubbard U or long-range dispersion forces. VASP gives the energies, forces and stresses, and our own optimiser moves the atoms and the cell, with the stress corrected for the finite cutoff. In our tests 14 of 17 magnets with up to four atoms gave a result, for 4 to 38 core-hours each, and most larger ones hadn't after three hours on 16 CPUs. Its stress missed its energy's slope by enough to move the volumes of elemental H, Mn and Fe by 4 to 5%, and its forces on Zr were noisy by up to 0.08 eV/Å. Two elements that it doesn't take here converged in it to energies that seem too low by over 0.1 eV per atom, and a compound could do the same.", "caveats": ["In our tests this functional took one or more elements, which it isn't run on, to energies that seem too low by over 0.1 eV per atom. A compound could do the same."]}, "notes": ["Thorium has no stable isotope, so this crystal is radioactive."], "structure": {"cell": {"a": 7.8, "c": 4.119}, "sites": [["Th", "2a", 0, 0, 0], ["Th", "4h", 0.1809, 0.6809, 0.5], ["Si", "4g", 0.3871, 0.8871, 0]], "relaxed_in": "OFR2", "starting_structure": "a calculated one from the Materials Project", "before_relaxation": {"space_group": "P4/mbm", "cell": {"a": 7.867, "c": 4.156}, "sites": [["Th", "2a", 0, 0, 0], ["Th", "4h", 0.1811, 0.6811, 0.5], ["Si", "4g", 0.3875, 0.8875, 0]]}}, "values": {"volume_Å3_per_atom": 25.06, "density_g_per_cm3": 9.97, "formation_energy_eV_per_atom": -0.65, "band_gap_eV": 0.0, "magnetic_order": "none"}, "notes_on_the_results": {"notes": ["Relaxed Th₃Si₂: space group P4/mbm, 10 atoms in the primitive cell, 25.06 Å³ per atom, 9.97 g/cm³", "Neighbours: Th1 has 4 Si at 3.15 Å and 8 Th at 3.53 Å. Th2 has 6 Si (2 at 3.07 and 4 at 3.13 Å) and 11 Th (4 at 3.53 and 7 at 3.99 to 4.12 Å). Si has 1 Si at 2.49 Å and 8 Th (2 at 3.07, 4 at 3.13 and 2 at 3.15 Å).", "Formation energy: −0.650 eV per atom, from fcc Th (space group Fm-3m) and Si (space group Fd-3m).", "Magnetism: no moments. No lower state came from starting with parallel spins.", "Band gap (OFR2): none, so it is a metal. The density of states at the Fermi level, averaged over about 0.1 eV, is 0.84 per eV per atom."]}, "run_times": {"this_calculation": ["The learned potential PET-MAD, first guess at the structure, which DFT may not use (10 atoms): 13 s on 4 vCPUs (AMD EPYC).", "VASP, OFR2 single point, 4 runs (10 atoms): from 3.8 min (90 k-points, light settings) to 7.2 min (90 k-points, spin-polarised, light settings) on 4 vCPUs (AMD EPYC), summing to 25 min.", "The learned potential PET-OMat, finite-difference Hessian to precondition DFT's relaxation (10 atoms): 9 s on 4 vCPUs (AMD EPYC).", "VASP, OFR2 relaxation (10 atoms, 80 k-points, 4 steps): 8.2 min on 16 vCPUs (AMD EPYC).", "VASP, OFR2 single point with band energies (10 atoms, 180 k-points, bands at 72 k-points): 4.8 min on 16 vCPUs (AMD EPYC).", "Together these used 5.2 vCPU-hours."]}}